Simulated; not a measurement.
{"material": "amorphous SiO₂/largely crystalline HfO₂ with an oxide layer of 75% La and 25% Hg", "family": "dipole layers between amorphous silica and largely crystalline hafnia", "design": {"dopant": "La", "codopant": "Hg", "share": 25}, "added_cations_1e14_per_cm2": {"Hg": 1.81, "La": 5.44}, "method": "Learned potentials made this structure. NEP89 quenched the two films, and PET-MAD relaxed them, and then, with every mass set to 25 u, melted the middle of the stack at 5000 K, held it at 3200 K for 4.5 ps, cooled it to 1400 K in 9 ps and then to 100 K, and relaxed it. r²SCAN at 500 eV (PAW, Γ point, dipole correction) then relaxed it for up to 12 steps, towards 0.12 eV/Å. Atoms tagged 0 stayed where the potentials put them, and those tagged 2 moved as one body. The undoped stacks' and crystalline oxides' values were calculated beforehand in the DFT code, with the same PAW files. A threshold shift is the vacuum step of a blank, which is the same stack with a layer of HfO₂, less this stack's.", "check_against_measurements": "This method missed its check: for six elements, differences between mean shifts were 0.32 V off, where 0.25 was allowed and predicting no change gives 0.44. That supports a large change's direction, and not its size. The other quantities are unchecked. No measured shift was compared for Hg.", "limits": "There is no silicon channel, gate metal or fixed charge, and the layer was put at the interface by hand. The potentials have no explicit long-range electrostatics. PET-MAD's energies favour large dipoles more than r²SCAN's do, so it probably exaggerates differences between layers. The slab's free faces can set its gap. The melt's height is fixed by an assumed volume for each oxide, which the added thickness mostly repeats.", "note": "This is one small glass. Its step scatters from glass to glass by 0.6 to 1.2 V, depending on the layer, so only the mean of many is a prediction. A state's shares are as the DFT code divides it among the atoms, and another division would give other shares.", "zero_of_the_shifts": "The blank only adds HfO₂ to HfO₂, which should shift nothing, yet its vacuum step lies 0.26 ± 0.05 V from that of the stack with no layer, for an unknown cause. So the zero of these shifts is unsure by about that much, and those from the blank were mostly more negative than the measured ones.", "threshold_shift_of_all_cells_V": {"mean": -0.756, "standard_error": 0.068, "cells": 102, "mean_from_the_stack_with_no_layer": -0.483}, "r2SCAN": {"vacuum_step_hafnia_less_silica_eV": 0.209, "slab_gap_eV": 0.412, "highest_filled_state_shares": {"O": 0.95, "Si": 0.0, "Hf": 0.04, "La": 0.01, "Hg": 0.0}, "lowest_empty_state_shares": {"O": 0.51, "Si": 0.01, "Hf": 0.01, "La": 0.02, "Hg": 0.45}, "threshold_shift_V": -1.604, "largest_force_left_eV_per_angstrom": 1.133, "dopants": {"Hg": {"effective_coordination_number": 2.32, "oxygen_bond_angstrom": 2.173, "share_of_its_oxygens_on_Si": 0.6, "share_of_its_oxygens_on_Hf": 0.2}, "La": {"effective_coordination_number": 5.73, "oxygen_bond_angstrom": 2.455, "share_of_its_oxygens_on_Si": 0.37, "share_of_its_oxygens_on_Hf": 0.63}}, "Si_O_Si_bridges": 44, "oxygens_on_one_Si": 9, "O_O_bonds": 0}, "structure_from_the_learned_potentials": {"cell_angstrom": [10.5, 10.5, 29.0], "elements": "O O Si O Si O O O O O Si Si O O O O O O O Si O O Si O O O O O Si O O O O Si O Si O Si O O Si O O O Si O O O Si O Si Si Si Si Si O O O O O O O O O Si Si Si Si O Si O Si O O O Hf O O O O O O O Hf Hf O O O O O Hf Hf O O O O O O Hf Hf O O Hf O Hf O O Hf Hf O Hf Hf O O Hf O Hf O O Hf O O O O O O Hf O Hf O O Hf O O O Hf O Hf Hf O O Hf Hf O O La O Hg O Hg O La O O La O O O O La La La O", "tags": "1110110010000111110001001100101010111010100110110100000000110000011111112122121211122221112122111121111112211221122212222121222211221112112221121111111111111111111", "positions_angstrom": [[1.861, 3.48, 11.165], [10.493, 3.939, 9.407], [2.156, 0.602, 9.313], [2.556, 7.418, 8.508], [0.316, 2.812, 10.633], [0.342, 5.483, 20.292], [2.048, 0.667, 7.681], [3.734, 3.728, 5.748], [1.729, 9.554, 9.627], [0.396, 8.59, 7.464], [4.088, 7.032, 8.158], [5.14, 9.681, 6.629], [4.251, 5.845, 7.071], [2.473, 8.722, 14.416], [5.012, 10.276, 11.553], [7.362, 9.274, 12.355], [0.109, 7.521, 9.776], [0.948, 5.886, 11.571], [7.866, 5.01, 7.359], [4.957, 4.532, 6.432], [5.914, 10.472, 7.831], [8.181, 0.015, 9.221], [1.022, 4.642, 8.322], [4.654, 8.32, 7.368], [6.328, 1.606, 10.189], [6.395, 8.79, 9.921], [7.579, 8.41, 7.66], [7.849, 2.363, 8.098], [8.98, 2.929, 13.104], [9.134, 9.117, 5.587], [9.437, 3.696, 14.443], [1.551, 3.405, 7.41], [7.265, 4.234, 9.721], [1.189, 8.236, 8.812], [5.034, 7.788, 11.898], [10.188, 6.845, 11.215], [2.352, 0.885, 15.32], [7.139, 3.821, 8.178], [3.559, 5.583, 11.529], [9.204, 5.132, 5.216], [2.164, 5.034, 10.912], [6.347, 9.361, 5.554], [3.873, 10.435, 5.956], [2.207, 5.178, 9.281], [6.04, 9.027, 11.505], [7.524, 7.031, 5.473], [6.219, 5.6, 11.563], [0.96, 1.408, 10.051], [2.306, 0.413, 6.098], [3.615, 1.12, 9.839], [7.704, 5.474, 5.81], [7.001, 9.549, 8.654], [0.225, 5.644, 5.604], [2.143, 3.384, 5.868], [7.676, 8.526, 6.034], [5.615, 3.677, 7.649], [6.231, 4.824, 5.404], [2.024, 1.841, 5.364], [4.864, 6.592, 9.491], [9.095, 2.024, 10.445], [0.423, 7.21, 5.147], [0.58, 5.734, 7.197], [1.295, 9.807, 5.432], [1.266, 4.502, 5.039], [0.193, 8.676, 5.872], [4.905, 6.384, 11.107], [7.611, 4.931, 11.135], [7.844, 1.599, 9.537], [8.824, 5.988, 10.97], [4.868, 1.267, 10.921], [4.612, 2.213, 12.206], [1.595, 10.087, 14.669], [9.132, 6.821, 22.126], [5.309, 8.06, 18.13], [7.383, 9.574, 23.9], [5.635, 8.285, 23.52], [3.922, 8.28, 20.153], [2.137, 4.302, 21.937], [2.75, 7.175, 16.896], [3.886, 1.891, 23.959], [2.095, 5.468, 14.443], [7.413, 2.904, 20.062], [1.758, 7.819, 19.153], [9.139, 3.043, 23.525], [0.384, 0.458, 22.426], [5.64, 4.293, 21.94], [0.388, 1.892, 23.953], [7.367, 0.296, 20.319], [0.356, 10.372, 20.266], [3.794, 2.994, 19.427], [9.133, 8.286, 23.519], [9.006, 9.431, 19.789], [3.88, 9.576, 23.894], [7.384, 7.134, 23.947], [3.939, 5.46, 20.324], [10.394, 6.097, 16.33], [7.949, 8.193, 15.838], [7.511, 4.857, 16.173], [7.384, 5.702, 22.42], [7.361, 1.525, 18.597], [8.784, 0.1, 18.169], [0.742, 3.108, 16.337], [5.584, 9.403, 19.724], [2.157, 5.214, 18.36], [2.282, 9.628, 19.858], [3.882, 7.136, 23.946], [3.884, 4.331, 23.892], [2.127, 3.985, 19.872], [9.467, 4.209, 16.4], [0.38, 9.577, 23.891], [3.883, 5.705, 22.42], [3.188, 6.929, 15.058], [7.282, 5.409, 20.196], [7.388, 1.889, 23.961], [3.885, 0.458, 22.432], [0.386, 4.332, 23.888], [3.705, 6.875, 18.694], [5.638, 9.544, 21.942], [2.135, 6.824, 22.122], [5.639, 3.04, 23.527], [2.137, 1.572, 22.138], [10.41, 2.803, 12.263], [5.634, 6.818, 22.13], [9.621, 7.948, 18.586], [2.132, 9.548, 21.936], [9.137, 4.297, 21.937], [2.137, 3.043, 23.522], [5.638, 1.568, 22.145], [5.564, 4.531, 16.303], [0.438, 2.911, 19.634], [9.135, 1.572, 22.141], [7.386, 0.455, 22.433], [9.285, 5.217, 18.299], [5.25, 5.43, 18.096], [4.981, 6.13, 15.293], [2.133, 8.288, 23.516], [2.25, 0.239, 18.205], [5.651, 4.157, 19.722], [0.384, 5.707, 22.415], [7.389, 4.33, 23.895], [9.128, 9.547, 21.94], [9.196, 3.975, 19.826], [0.506, 6.474, 18.324], [0.385, 7.136, 23.942], [8.395, 1.445, 13.303], [3.992, 1.566, 17.453], [7.309, 8.31, 19.836], [5.586, 1.135, 13.825], [0.775, 10.484, 13.318], [6.782, 9.765, 15.156], [3.957, 0.266, 20.343], [9.926, 7.761, 14.837], [4.204, 3.195, 15.658], [8.881, 2.718, 17.765], [9.498, 10.387, 11.949], [5.798, 0.279, 18.158], [5.99, 2.986, 17.89], [7.949, 3.872, 12.28], [9.96, 7.919, 12.378], [2.009, 3.223, 14.377], [0.294, 1.035, 17.366], [7.405, 6.972, 17.907], [0.387, 9.659, 15.745]]}, "structure_after_r2SCAN": {"cell_angstrom": [10.5, 10.5, 29.0], "elements": "O O Si O Si O O O O O Si Si O O O O O O O Si O O Si O O O O O Si O O O O Si O Si O Si O O Si O O O Si O O O Si O Si Si Si Si Si O O O O O O O O O Si Si Si Si O Si O Si O O O Hf O O O O O O O Hf Hf O O O O O Hf Hf O O O O O O Hf Hf O O Hf O Hf O O Hf Hf O Hf Hf O O Hf O Hf O O Hf O O O O O O Hf O Hf O O Hf O O O Hf O Hf Hf O O Hf Hf O O La O Hg O Hg O La O O La O O O O La La La O", "tags": "1110110010000111110001001100101010111010100110110100000000110000011111112122121211122221112122111121111112211221122212222121222211221112112221121111111111111111111", "positions_angstrom": [[1.779, 3.537, 11.235], [10.462, 3.924, 9.386], [2.157, 0.578, 9.288], [2.556, 7.418, 8.508], [0.266, 2.78, 10.569], [0.563, 4.844, 19.765], [2.048, 0.667, 7.681], [3.734, 3.728, 5.748], [1.701, 9.545, 9.646], [0.396, 8.59, 7.464], [4.088, 7.032, 8.158], [5.14, 9.681, 6.629], [4.251, 5.845, 7.071], [2.414, 8.088, 13.817], [4.832, 10.308, 11.524], [7.156, 9.636, 12.491], [0.079, 7.445, 9.666], [0.815, 5.966, 11.641], [7.866, 5.01, 7.359], [4.957, 4.532, 6.432], [5.914, 10.472, 7.831], [8.211, -0.004, 9.165], [1.022, 4.642, 8.322], [4.654, 8.32, 7.368], [6.35, 1.55, 10.199], [6.45, 8.848, 10.004], [7.579, 8.41, 7.66], [7.849, 2.363, 8.098], [9.019, 3.098, 13.023], [9.134, 9.117, 5.587], [9.562, 4.281, 13.95], [1.551, 3.405, 7.41], [7.206, 4.286, 9.688], [1.189, 8.236, 8.812], [5.072, 7.805, 11.967], [10.089, 6.918, 11.115], [2.997, 0.119, 14.833], [7.139, 3.821, 8.178], [3.459, 5.767, 11.553], [9.204, 5.132, 5.216], [2.053, 5.11, 11.003], [6.347, 9.361, 5.554], [3.873, 10.435, 5.956], [2.13, 5.202, 9.363], [5.922, 9.13, 11.522], [7.524, 7.031, 5.473], [6.125, 5.561, 11.574], [1.002, 1.42, 10.038], [2.306, 0.413, 6.098], [3.633, 1.124, 9.706], [7.704, 5.474, 5.81], [7.001, 9.549, 8.654], [0.225, 5.644, 5.604], [2.143, 3.384, 5.868], [7.676, 8.526, 6.034], [5.615, 3.677, 7.649], [6.231, 4.824, 5.404], [2.024, 1.841, 5.364], [4.879, 6.652, 9.503], [9.119, 1.976, 10.392], [0.423, 7.21, 5.147], [0.58, 5.734, 7.197], [1.295, 9.807, 5.432], [1.266, 4.502, 5.039], [0.193, 8.676, 5.872], [4.877, 6.436, 11.103], [7.53, 4.96, 11.095], [7.851, 1.552, 9.506], [8.719, 6.053, 10.985], [4.821, 1.298, 10.838], [4.498, 2.261, 12.064], [1.978, 9.65, 14.058], [9.329, 6.203, 21.561], [5.573, 7.44, 17.593], [7.579, 8.955, 23.335], [5.832, 7.666, 22.955], [4.105, 7.644, 19.577], [2.333, 3.683, 21.372], [3.233, 6.582, 16.152], [4.083, 1.273, 23.394], [2.436, 4.721, 13.917], [7.61, 2.286, 19.542], [2.026, 7.283, 18.378], [9.335, 2.424, 22.959], [0.581, -0.161, 21.861], [5.837, 3.674, 21.375], [0.585, 1.273, 23.388], [7.552, -0.297, 19.738], [0.557, 9.762, 19.681], [3.984, 2.382, 18.841], [9.33, 7.667, 22.954], [9.199, 8.868, 19.266], [4.076, 8.957, 23.329], [7.58, 6.515, 23.382], [4.142, 4.839, 19.738], [10.788, 5.53, 15.989], [8.352, 7.59, 15.402], [7.736, 4.201, 15.792], [7.581, 5.084, 21.855], [7.575, 0.939, 18.05], [8.983, -0.5, 17.588], [0.724, 2.372, 15.408], [5.788, 8.754, 19.186], [2.372, 4.653, 17.789], [2.488, 9.012, 19.291], [4.078, 6.517, 23.381], [4.081, 3.712, 23.327], [2.377, 3.418, 19.318], [9.774, 3.721, 15.95], [0.576, 8.958, 23.326], [4.079, 5.086, 21.855], [3.506, 6.258, 14.338], [7.466, 4.802, 19.591], [7.585, 1.271, 23.396], [4.082, -0.161, 21.867], [0.583, 3.714, 23.323], [3.937, 6.269, 18.063], [5.835, 8.925, 21.377], [2.332, 6.205, 21.557], [5.835, 2.421, 22.962], [2.334, 0.953, 21.573], [10.392, 2.536, 12.217], [5.831, 6.199, 21.565], [9.822, 7.346, 18.152], [2.328, 8.929, 21.371], [9.333, 3.678, 21.372], [2.334, 2.425, 22.957], [5.834, 0.95, 21.58], [5.865, 3.896, 15.783], [0.684, 2.325, 18.984], [9.332, 0.953, 21.575], [7.582, -0.164, 21.868], [9.483, 4.618, 17.804], [5.449, 4.799, 17.514], [5.237, 5.309, 14.536], [2.33, 7.669, 22.951], [2.401, -0.399, 17.615], [5.842, 3.542, 19.193], [0.58, 5.088, 21.85], [7.586, 3.711, 23.33], [9.325, 8.928, 21.375], [9.381, 3.318, 19.286], [0.693, 5.886, 17.975], [0.581, 6.518, 23.377], [8.404, 1.657, 13.544], [4.23, 0.808, 17.021], [7.52, 7.715, 19.37], [6.271, 1.308, 13.621], [1.534, 10.569, 12.741], [7.14, 9.091, 14.748], [4.181, -0.345, 19.688], [10.437, 7.146, 14.469], [4.863, 2.267, 14.92], [9.094, 2.156, 17.29], [9.854, 10.516, 12.15], [6.09, -0.41, 17.51], [6.186, 2.34, 17.368], [7.886, 3.758, 12.082], [9.866, 8.128, 12.15], [2.504, 2.461, 13.58], [0.441, 0.539, 16.894], [7.636, 6.299, 17.553], [0.471, 9.484, 14.816]]}, "run_times": ["melt and quench of 2 cells with the learned potential PET-MAD, 64 runs (163 atoms): 2,840 to 6,545 s each on 4 vCPUs (AMD EPYC, Intel Xeon).", "r²SCAN relaxation, 112 runs (163 atoms): 130 to 1,193 s each on 16 vCPUs (AMD EPYC, Intel Xeon).", "HSE06 single point, 4 runs (163 atoms): 837 to 1,008 s each on 16 vCPUs (Intel Xeon)."]}